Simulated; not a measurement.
{"formula": "Eu2GeSe4", "space_group": "P2_1", "property": "relaxed structure and formation energy", "method": {"name": "r²SCAN+rVV10", "program": "dft", "known_error": "On compounds with a large volume per atom in our tests, it missed measured formation enthalpies by 0.06 eV per atom and volumes by 1.7% on average. Its competing phases and elements may have used any of our builds. Put on one zero, their energies agreed within 0.13 meV per atom in nine of ten, but about one magnetic run in fifty ended in another state."}, "notes": ["The hull is built from a list of measured and predicted phases of these elements, in the same method. Most of those were relaxed by a learned potential and then loosely by DFT, which in a few left the potential's cell as it was.", "A label such as Eu1 counts that element's sites, in the structure's order.", "A real form can lie above another if it is made at high pressure or temperature. DFT can also misrank two forms, as r²SCAN puts rutile above anatase, and hcp Co above bcc.", "r²SCAN can make the volume of a compound of divalent Eu 5% too small.", "r²SCAN+rVV10 can choose the wrong magnetic order, or give one to a crystal that really has none."], "values": {"formation_energy_eV_per_atom": -1.464, "energy_above_hull_meV_per_atom": 23, "cohesive_energy_eV_per_atom": 4.27, "band_gap_eV": 0.1, "gap_is_direct": false, "least_direct_gap_eV": 0.13, "density_g_per_cm3": 6.03, "volume_Å3_per_atom": 27.22, "magnetic_order": "ferromagnetic", "kind_of_order_is_decided_in_this_method": true, "net_moment_μB_per_formula_unit": 14.0, "dimensions_of_bonding": 3, "is_polar": true, "nearest_neighbours_Å": {"Ge–Se": 2.36, "Eu–Se": 3.07}, "neighbours": {"Eu1 and Eu2": "7 Se at 3.07 to 3.21 Å", "Ge": "4 Se (2 at 2.36 and 2 at 2.37 Å) [GeSe₄ tetrahedron, angles 100 to 116°]", "Se1 and Se2": "1 Ge at 2.36 to 2.37 Å and 4 Eu at 3.08 to 3.20 Å", "Se3 and Se4": "1 Ge at 2.36 to 2.37 Å and 3 Eu at 3.07 to 3.21 Å"}, "shortest_distances_of_other_pairs_Å": {"Eu–Ge": 3.55}, "lowest_mixture_of_other_formulas": [{"formula": "Eu2Ge2Se5", "space_group": "P2_1/c", "share_of_atoms": 0.514, "formation_energy_eV_per_atom": -1.22, "structure_is_from": "the Materials Project"}, {"formula": "Eu3Se4", "space_group": "I-43d", "share_of_atoms": 0.4, "formation_energy_eV_per_atom": -2.085, "structure_is_by_analogy": true}, {"formula": "GeSe2", "space_group": "I-42d", "share_of_atoms": 0.086, "formation_energy_eV_per_atom": -0.301, "structure_is_from": "the Materials Project"}], "energy_above_that_mixture_meV_per_atom": 23}, "measured": ["Measured at an unlisted temperature: a = 6.964 Å, b = 7.055 Å, c = 8.400 Å and β = 108.12° (Zeitschrift für Naturforschung B 57, 133, 2002; COD 7222580). The relaxed volume is 2.9% smaller. In the measured cell, the relaxed fractional coordinates put every atom within 0.14 Å of its measured place.", "Measured: density 5.86 g/cm³ (α, monoclinic, 296 K, calculated from X-ray cell).", "Measured: density 5.86 g/cm³ (α, monoclinic, powder, 296 K, calculated from X-ray cell).", "Measured: volume 28.02 Å³/atom (diffraction)."], "structure": {"cell": {"a": 6.881, "b": 7.07, "c": 8.227, "beta": 107.81}, "sites": [["Eu", "2a", 0.2247, 0, 0.0562], ["Eu", "2a", 0.2501, 0.9863, 0.5626], ["Ge", "2a", 0.2338, 0.5304, 0.8065], ["Se", "2a", 0.0206, 0.2693, 0.2623], ["Se", "2a", 0.0231, 0.259, 0.7508], ["Se", "2a", 0.4217, 0.5848, 0.0953], ["Se", "2a", 0.4254, 0.5686, 0.6135]], "relaxed_in": "r²SCAN+rVV10", "before_relaxation": {"source": "a measured one from the Crystallography Open Database", "space_group": "P2_1", "cell": {"a": 6.964, "b": 7.055, "c": 8.4, "beta": 108.12}, "sites": [["Eu", "2a", 0.2238, 0, 0.0551], ["Eu", "2a", 0.2554, 0.9907, 0.5642], ["Ge", "2a", 0.2275, 0.5269, 0.8032], ["Se", "2a", 0.0175, 0.2679, 0.2636], ["Se", "2a", 0.0205, 0.257, 0.7476], ["Se", "2a", 0.4105, 0.5654, 0.0864], ["Se", "2a", 0.4193, 0.5517, 0.618]]}}, "notes_on_the_results": {"notes": ["DFT reaches this structure both by itself and after a learned potential has taken the relaxation's first steps. No distortion of lower symmetry was looked for, except any that an order of spins or orbitals brings, so the crystal may be unstable against one.", "Through its 7 Se, Eu1 shares faces with 2 Eu, edges with 2 Eu and 3 Ge, and corners with 8 Eu and 1 Ge. Through its 7 Se, Eu2 shares faces with 2 Eu, edges with 2 Eu and 2 Ge, and corners with 8 Eu and 3 Ge. Through its 4 Se, Ge shares edges with 5 Eu, and corners with 4 Eu.", "The formation energy is relative to distorted bcc Eu (antiferromagnetic in r²SCAN+rVV10), diamond Ge and trigonal Se.", "Another structure of this formula, one built by analogy with a form of Sr₂GeSe₄, in space group Ama2, lies 10 meV per atom below the crystal. That structure has a formation energy of −1.474 eV per atom and 27.4 Å³ per atom, and is listed with 14 atoms in its primitive cell. On its own mesh of k-points, that structure's gap is zero in r²SCAN+rVV10 (a full calculation may find another magnetic order, and a gap that differs by about 1 eV).", "The relaxed crystal is itself among the listed phases, one from the Materials Project, and the Materials Project or the COD lists a sample in its space group.", "The band gap is indirect, from a point near k = (0, 0.43, 0) to Γ. Both edges of the gap belong to the majority spin. The least direct gap within one spin lies at Γ. r²SCAN puts europium's filled 4f states too high, so the real gap may be much wider than r²SCAN's. Here k is in the reciprocal axes of the conventional cell."]}, "run_times": {"relaxation_and_ground_state": ["r²SCAN+rVV10 single point, 2 runs (14 atoms, 24 k-points, spin-polarised): 47 to 48 s each on 4 vCPUs (AMD EPYC).", "r²SCAN+rVV10 single point, 26 runs (spin-polarised): from 16 s (14 atoms, 48 k-points, light settings) to 73 s (14 atoms, 120 k-points) on 16 vCPUs (AMD EPYC), summing to 12 min.", "r²SCAN+rVV10 relaxation, 2 runs (14 atoms, spin-polarised, 5 steps): 33 s (24 k-points) and 71 s (96 k-points) on 16 vCPUs (AMD EPYC).", "r²SCAN+rVV10 single point with band energies, 2 runs (14 atoms, 120 k-points, spin-polarised): 63 s (bands at 35 k-points) and 1.9 min (bands at 130 k-points) on 16 vCPUs (AMD EPYC).", "Together these used 4.7 vCPU-hours."]}}